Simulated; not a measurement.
{"formula": "Ba3MgH8", "space_group": "P6_3mc", "property": "relaxed structure and formation energy", "method": {"name": "r²SCAN", "program": "dft", "known_error": "On compounds other than oxides and halides in our tests, it missed measured formation enthalpies by 0.06 eV per atom and volumes by 1.6% on average. Its competing phases and elements may have used any of our builds. Put on one zero, their energies agreed within 0.13 meV per atom in nine of ten, but about one magnetic run in fifty ended in another state."}, "notes": ["A learned potential took the relaxation's first steps, and DFT finished it. No distortion of lower symmetry was looked for, except any that an order of spins or orbitals brings, so the crystal may be unstable against one.", "The hull is built from a list of measured and predicted phases of these elements, in the same method. Most of those were relaxed by a learned potential and then loosely by DFT, which in a few left the potential's cell as it was.", "The formation energy leaves out zero-point energy, which matters with so much hydrogen.", "A label such as H1 counts that element's sites, in the structure's order.", "The formation energy is relative to bcc Ba, hcp Mg and H₂ molecules.", "Our list of phases has no other structure of this formula, so none was compared.", "The gap in r²SCAN is typically 20 to 30% too narrow, by our tests."], "structure": {"cell": {"a": 8.221, "c": 6.186}, "sites": [["Ba", "6c", 0.1724, 0.8276, 0], ["Mg", "2b", "1/3", "2/3", 0.4949], ["H", "2a", 0, 0, 0.2689], ["H", "2b", "1/3", "2/3", 0.8232], ["H", "6c", 0.1873, 0.8127, 0.581], ["H", "6c", 0.4494, 0.5506, 0.2876]], "relaxed_in": "r²SCAN", "before_relaxation": {"source": "a calculated one from the Alexandria database", "space_group": "P6_3mc", "cell": {"a": 8.22, "c": 6.192}, "sites": [["Ba", "6c", 0.1724, 0.8276, 0], ["Mg", "2b", "1/3", "2/3", 0.4948], ["H", "2a", 0, 0, 0.2693], ["H", "2b", "1/3", "2/3", 0.8231], ["H", "6c", 0.1873, 0.8127, 0.5809], ["H", "6c", 0.4499, 0.5501, 0.2868]]}}, "values": {"formation_energy_eV_per_atom": -0.532, "energy_above_hull_meV_per_atom": 55, "cohesive_energy_eV_per_atom": 2.74, "band_gap_eV": 3.1, "gap_is_direct": false, "least_direct_gap_eV": 3.44, "density_g_per_cm3": 4.08, "volume_Å3_per_atom": 15.09, "magnetic_order": "none", "dimensions_of_bonding": 3, "is_polar": true, "nearest_neighbours_Å": {"Mg–H": 2.03, "Ba–H": 2.54}, "neighbours": {"Ba": "10 H at 2.54 to 3.08 Å", "Mg": "7 H (1 at 2.03, 3 at 2.09 and 3 at 2.15 Å)", "H1": "6 Ba (3 at 2.84 and 3 at 2.97 Å)", "H2": "1 Mg at 2.03 Å and 3 Ba at 2.54 Å", "H3": "1 Mg at 2.15 Å and 3 Ba (1 at 2.60 and 2 at 2.62 Å)", "H4": "1 Mg at 2.09 Å and 4 Ba (2 at 2.71 and 2 at 3.08 Å)"}, "shortest_distances_of_other_pairs_Å": {"Ba–Mg": 3.82, "Ba–Ba": 3.95}, "lowest_mixture_of_other_formulas": [{"formula": "Ba2MgH6", "space_group": "P-3m1", "share_of_atoms": 0.75, "formation_energy_eV_per_atom": -0.571, "structure_is_from": "the Materials Project"}, {"formula": "BaH2", "space_group": "Pnma", "share_of_atoms": 0.25, "formation_energy_eV_per_atom": -0.637, "structure_is_from": "the Materials Project"}], "energy_above_that_mixture_meV_per_atom": 55}, "notes_on_the_results": {"notes": ["Through its 10 H, Ba shares faces with 8 Ba, edges with 4 Mg, and corners with 6 Ba. Through its 7 H, Mg shares edges with 12 Ba.", "No moments survive from a start with parallel spins.", "The band gap is indirect, from Γ to M. The least direct gap lies at a point near k = (0.43, 0, 0). Here k is in the reciprocal axes of the conventional cell."]}, "run_times": {"relaxation_and_ground_state": ["The learned potential PET-MAD, first guess at the structure, which DFT may not use (24 atoms): 19 s on 4 vCPUs (Intel Xeon).", "r²SCAN single point, 2 runs (24 atoms): 15 s (150 k-points) and 25 s (36 k-points, spin-polarised) on 4 vCPUs (Intel Xeon).", "r²SCAN relaxation (24 atoms, 36 k-points, 5 steps): 24 s on 4 vCPUs (Intel Xeon).", "r²SCAN single point with band energies (24 atoms, 36 k-points, bands at 44 k-points): 8 s on 16 vCPUs (AMD EPYC).", "r²SCAN single point with band energies, 2 runs (24 atoms, 36 k-points): 12 s (bands at 19 k-points) and 17 s (bands at 10 k-points) on 4 vCPUs (Intel Xeon).", "Together these used 9.6 vCPU-minutes."]}}